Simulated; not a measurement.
{"formula": "Mg2FeB6", "space_group": "Pbam", "property": "Bader charges", "method": {"name": "r²SCAN, with Bader's analysis of the density", "program": "our DFT code", "known_error": "In our tests on over 100 crystals, our DFT code's and VASP's mean charges of an element differed by 0.01 e in the median, and by about 0.3 e at most, in perchlorates, where our DFT code's match a calculation with all the electrons."}, "notes": ["Sites are numbered by element in the order of the structure's list, and are given only where an element's atoms differ by 0.05 e or more.", "A Bader charge is not an oxidation state: in a salt it's usually smaller, and in an alloy it also counts how the atoms share the space.", "Our own script averages the atoms' charges, and gives any maximum of the density on a bond between two like atoms of a non-metal or metalloid to those atoms.", "Electrons between the atoms, as in an electride, count as an atom's unless the density has a maximum there.", "The remaining notes are on the crystal's structure and ground state.", "r²SCAN puts the magnetic metals Cr, Fe and Co too low in energy beside many of their compounds, so one that has been made can seem unstable, most of all where that element is among its competing phases.", "r²SCAN can give a metal moments that are too large, or that the real one lacks, and can choose the wrong order."], "structure": {"cell": {"a": 8.781, "b": 10.976, "c": 3.267}, "sites": [["Mg", "4g", 0.0572, 0.1325, 0], ["Mg", "4g", 0.1719, 0.4142, 0], ["Fe", "4g", 0.1422, 0.6806, 0], ["B", "4h", 0.0174, 0.2891, 0.5], ["B", "4h", 0.0556, 0.5658, 0.5], ["B", "4h", 0.0956, 0.9739, 0.5], ["B", "4h", 0.1314, 0.8172, 0.5], ["B", "4h", 0.2048, 0.238, 0.5], ["B", "4h", 0.2469, 0.081, 0.5]], "relaxed_in": "r²SCAN", "starting_structure": "a calculated one from the Open Quantum Materials Database"}, "values": {"mean_charges_e": {"Mg": 1.7, "Fe": 0.42, "B": -0.64}, "charges_of_unlike_sites_e": {"B1": -0.65, "B2": -0.55, "B3": -0.7, "B4": -0.6, "B5": -0.65, "B6": -0.66}, "mean_basin_volumes_Å3": {"Mg": 4.8, "Fe": 10.0, "B": 9.9}}, "ground_state": {"method": "r²SCAN", "program": "our DFT code", "energy_above_hull_meV_per_atom": 1, "magnetic_order": "antiferromagnetic"}, "run_times": {"this_property": ["Our DFT code, r²SCAN single point with Bader charges (36 atoms, 264 k-points, spin-polarised): 1.8 min on 16 vCPUs (Intel Xeon)."]}}